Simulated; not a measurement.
{"formula": "CH5S", "space_group": "Cc", "property": "plasma frequency and Fermi velocity", "method": {"name": "r²SCAN+rVV10", "program": "The DFT code and BoltzTraP2 26.3.1", "known_error": "In our tests on 28 metals, its plasma frequencies missed the measured ones by 13% in the median and were mostly too high, most of all in the magnets Fe and FeSn, at 1.7 and 2.6 times the measured."}, "caution": "Some of these results are doubtful; see the notes after them.", "structure": {"cell": {"a": 7.581, "b": 10.286, "c": 4.641, "beta": 120.52}, "sites": [["C", "4a", 0, 0.1447, 0], ["H", "4a", 0.0262, 0.2005, 0.2178], ["H", "4a", 0.117, 0.1689, 0.9386], ["H", "4a", 0.1552, 0.4081, 0.5853], ["H", "4a", 0.3495, 0.3317, 0.2885], ["H", "4a", 0.5083, 0.4588, 0.5549], ["S", "4a", 0.4811, 0.0219, 0.9419]], "relaxed_in": "r²SCAN+rVV10", "starting_structure": "a calculated one from the Alexandria database"}, "values": {"plasma_frequency_eV": null, "rms_fermi_velocity_1e5_m_per_s": null, "resistivity_times_mean_free_path_1e-16_ohm_m2": null}, "ground_state": {"method": "r²SCAN+rVV10", "program": "dft", "energy_above_hull_meV_per_atom": 53, "magnetic_order": "none"}, "notes_on_the_results": {"notes": ["The sums over the Fermi surface are at 300 K, without spin–orbit coupling. The plasma frequency is Drude's, unscreened. All electrons are taken to have one mean free path λ, which isn't calculated. Correlations that make electrons heavier are left out. The figures below failed a check, so they are only a guide, and aren't given as values.", "The plasma frequency is 4.87 eV along c, 0.06 along b and 0.04 normal to the bc plane, with a root mean square of 2.81. The root-mean-square velocity is 9.56 × 10⁵ m/s. On their own k-mesh, these sums have 0.037 states per eV and atom at the Fermi level.", "The resistivity times λ is 23.0 × 10⁻¹⁶ Ω m² along c, 74000 along b and over 100000 normal to the bc plane, with a harmonic mean of 69.0. A product of over 999 isn't given as a value, since it is only rough, and the k-mesh's noise can make it far too low.", "These figures aren't settled: between the two densest k-meshes that were used, the lowest, the middle and the highest plasma frequency differ by 0.04, 0.06 and 4.36 eV, and their root mean square by 89%.", "A plasma frequency under 0.2 eV may be mostly the k-mesh's noise.", "These figures fail our check of the slopes at some points, where the interpolated ones are about 35% too shallow.", "The remaining notes are on the crystal's structure and ground state.", "The ground state's bands, in r²SCAN+rVV10, touch or overlap only slightly, and that functional can close a real gap."]}, "run_times": {"this_property": ["r²SCAN+rVV10 single point with band energies, 17 runs (14 atoms, 324 k-points): from 10 s (bands at 144 k-points) to 56 s (bands at 3,154 k-points) on 16 vCPUs (Intel Xeon), summing to 8.4 min.", "BoltzTraP2, band interpolation and Boltzmann transport, 4 runs (14 atoms, 2 bands): from 3 s (144 irreducible k-points) to 44 s (2,808 irreducible k-points) on 4 vCPUs (AMD EPYC), summing to 59 s.", "BoltzTraP2, band interpolation and Boltzmann transport, 2 runs (14 atoms, 2 bands): 3.3 min (7,925 irreducible k-points) and 16 min (15,768 irreducible k-points) on 32 vCPUs.", "Together these used 13 vCPU-hours."]}}